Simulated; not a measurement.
{"material": "amorphous Si₀.₇Hf₀.₃O₁.₇₁N₀.₁₉ on Si", "family": "amorphous insulators on silicon, germanium and other cubic channels", "design": {"channel": "Si", "host": "Si", "guest": "Hf", "share": 0.3, "nitrogen": 0.1}, "what": "one periodic stack of amorphous Si₀.₇Hf₀.₃O₁.₇₁N₀.₁₉ and Si(001), with two interfaces", "formula": "Hf13N10O87Si118", "method": "A stack is periodic, with two abrupt interfaces on Si(001), and has no native oxide, interlayer, hydrogen or fixed charge. The insulator has just enough extra anions to take the electrons of the faces' cut bonds. The insulator was melted and quenched between the faces by the learned potential PET-MAD, with every mass set to 25 u, under restraints that keep the channel whole, its back bonds free of anions, the anions apart and the film unpolarised. Then r²SCAN relaxed it for up to about eight steps at one k-point, with the channel's inner planes held, and lined up the two sides by the potentials at their atoms. The insulator's edges are medians over 6 cells of the glass alone, which PET-MAD quenched and r²SCAN relaxed. They are from PBE0 with 1/ε∞ of exact exchange, in one snapshot of PET-MAD's zero-point and 300 K vibrations. The channel's edges are HSE06's at r²SCAN's lattice, with the valence edge raised as spin–orbit coupling raises r²SCAN's. The code is our DFT code, but for the channel's lattice and spin–orbit shift and the glass's ε∞, which are VASP's.", "check_against_measurements": {"summary": "This method failed its check, against internal photoemission from one group on 12 channels and photoemission from seven groups on silicon. Between channels, a change in the insulator's conduction edge over the channel's valence edge was 0.68 eV off (root mean square), where 0.5 was allowed and predicting no change gives 0.70. A change of insulator was 0.69 eV off for electrons, against 0.64, and 0.87 for holes, against 0.92. Without silica, both were about twice as far off as predicting no change. Against internal photoemission, the conduction edges of insulators other than silica lay 0.5 eV too low on silicon, on average, and 0.5 eV too high on germanium. Barriers for holes were 0.7 eV too high on average, and Al₂O₃'s and HfO₂'s on silicon 0.9 to 2.3 eV too high. Nine of the alloy channels weren't compared, SiGe among them. The channel's gap, which the barrier for electrons subtracts, is unchecked, as are the density, the permittivity and the bonds.", "properties": {}}, "caveats": ["The potential feels no long-range field, and it sets where the ions near the interface end up, and so the interface's dipole. Melting eight pairs again in r²SCAN moved their mean barriers by up to 0.7 eV, and the standard errors leave that out.", "A stack has a gap if r²SCAN gives it over 0.3 eV at its one k-point. The others are averaged in, and the mean is unsound if they are the majority.", "By our own rule, a cell is partly crystallised if its cations' strongest Bragg peak is over half a perfect crystal's. Glassy ones have 0.15 to 0.4 of it, and some lie between.", "The hybrid's gaps of these glasses can miss those of real films by about 2 eV either way. Silica's is 9.9 eV against a measured 8.9 (Afanas'ev and Stesmans, 2000)."], "against_photoemission": "This very pair wasn't compared. In the check's Si₀.₆Hf₀.₄O₂ on Si, the insulator's conduction edge over the channel's valence edge is 0.28 eV above one group's measured value, and the barrier for holes is 1.22 eV above one group's measured value. Nitrogen moves the valence edge, and this design may miss by another amount.", "this_stack": {"electron_barrier_ev": 2.281, "hole_barrier_ev": 4.195, "r2scan_gap_at_one_k_point_ev": 0.19}, "mean_of_all_stacks": {"electron_barrier_ev": 2.435, "hole_barrier_ev": 4.039, "percent_with_a_gap": 90.0}, "partly_crystallised": false, "strongest_bragg_peak_of_the_cations": 0.213, "mean_atom_of_the_channel_faces": {"bonds_to_insulator_anions": 2.0, "bonds_to_insulator_cations": 0.062, "bonds_along_the_face": 0.0, "share_with_under_four_bonds": 0.0}, "largest_force_left_ev_angstrom": 0.061, "quench_ps": 13.8, "structure_from_learned_potential": {"lattice_angstrom": [[10.88, 0.0, 0.0], [0.0, 10.88, 0.0], [0.0, 0.0, 32.213]], "sites_fractional": [["Si", 0.9839, 0.9777, 0.4256], ["Si", 0.2823, 0.2856, 0.4223], ["Si", 0.0323, 0.4897, 0.4262], ["Si", 0.21, 0.7233, 0.4255], ["Si", 0.5114, 0.0153, 0.415], ["Si", 0.7176, 0.2278, 0.4214], ["Si", 0.4875, 0.4928, 0.4287], ["Si", 0.7883, 0.7662, 0.4153], ["Si", 0.1399, 0.3773, 0.3769], ["Si", 0.3682, 0.1294, 0.3789], ["Si", 0.1163, 0.8681, 0.38], ["Si", 0.3728, 0.6296, 0.3854], ["Si", 0.6235, 0.3842, 0.3827], ["Si", 0.8784, 0.1265, 0.3837], ["Si", 0.6296, 0.8698, 0.3785], ["Si", 0.8921, 0.6114, 0.3804], ["Si", 0.0026, 0.2502, 0.3394], ["Si", 0.2448, 0.9974, 0.3388], ["Si", 0.9995, 0.7454, 0.3363], ["Si", 0.2577, 0.508, 0.3373], ["Si", 0.5009, 0.2537, 0.3384], ["Si", 0.7534, 0.0033, 0.3383], ["Si", 0.4977, 0.7474, 0.3391], ["Si", 0.7519, 0.5006, 0.339], ["Si", 0.125, 0.125, 0.2955], ["Si", 0.375, 0.375, 0.2955], ["Si", 0.125, 0.625, 0.2955], ["Si", 0.375, 0.875, 0.2955], ["Si", 0.625, 0.125, 0.2955], ["Si", 0.875, 0.375, 0.2955], ["Si", 0.625, 0.625, 0.2955], ["Si", 0.875, 0.875, 0.2955], ["Si", 0.0, 0.0, 0.2533], ["Si", 0.25, 0.25, 0.2533], ["Si", 0.0, 0.5, 0.2533], ["Si", 0.25, 0.75, 0.2533], ["Si", 0.5, 0.0, 0.2533], ["Si", 0.75, 0.25, 0.2533], ["Si", 0.5, 0.5, 0.2533], ["Si", 0.75, 0.75, 0.2533], ["Si", 0.125, 0.375, 0.2111], ["Si", 0.375, 0.125, 0.2111], ["Si", 0.125, 0.875, 0.2111], ["Si", 0.375, 0.625, 0.2111], ["Si", 0.625, 0.375, 0.2111], ["Si", 0.875, 0.125, 0.2111], ["Si", 0.625, 0.875, 0.2111], ["Si", 0.875, 0.625, 0.2111], ["Si", 0.0, 0.25, 0.1689], ["Si", 0.25, 0.0, 0.1689], ["Si", 0.0, 0.75, 0.1689], ["Si", 0.25, 0.5, 0.1689], ["Si", 0.5, 0.25, 0.1689], ["Si", 0.75, 0.0, 0.1689], ["Si", 0.5, 0.75, 0.1689], ["Si", 0.75, 0.5, 0.1689], ["Si", 0.125, 0.125, 0.1267], ["Si", 0.375, 0.375, 0.1267], ["Si", 0.125, 0.625, 0.1267], ["Si", 0.375, 0.875, 0.1267], ["Si", 0.625, 0.125, 0.1267], ["Si", 0.875, 0.375, 0.1267], ["Si", 0.625, 0.625, 0.1267], ["Si", 0.875, 0.875, 0.1267], ["Si", 0.9988, 0.0012, 0.0829], ["Si", 0.2454, 0.2563, 0.0819], ["Si", 0.9975, 0.4987, 0.0844], ["Si", 0.2523, 0.7504, 0.0846], ["Si", 0.4893, 0.0109, 0.086], ["Si", 0.7528, 0.2478, 0.0829], ["Si", 0.4924, 0.5031, 0.0834], ["Si", 0.7506, 0.7513, 0.0861], ["Si", 0.1118, 0.3792, 0.0374], ["Si", 0.3695, 0.13, 0.0404], ["Si", 0.1383, 0.883, 0.0434], ["Si", 0.3632, 0.6256, 0.0379], ["Si", 0.6248, 0.3788, 0.0448], ["Si", 0.8684, 0.1164, 0.0367], ["Si", 0.6198, 0.8826, 0.0501], ["Si", 0.8682, 0.6193, 0.0442], ["Si", 0.0146, 0.2228, 0.9947], ["Si", 0.2155, 0.0156, 0.9838], ["Si", 0.0054, 0.7453, 0.0094], ["Si", 0.2026, 0.5344, 0.9946], ["Si", 0.5172, 0.2441, 0.0007], ["Si", 0.7047, 0.0123, 0.9985], ["Si", 0.5223, 0.7418, 0.0072], ["Si", 0.7211, 0.5219, 0.9981], ["O", 0.9789, 0.0749, 0.6645], ["Hf", 0.8385, 0.7623, 0.7158], ["O", 0.6275, 0.484, 0.791], ["O", 0.3265, 0.0524, 0.9517], ["Hf", 0.0441, 0.2243, 0.4923], ["Si", 0.4835, 0.1725, 0.8407], ["Si", 0.47, 0.9243, 0.5897], ["N", 0.9993, 0.3845, 0.7251], ["N", 0.4699, 0.5009, 0.8628], ["Si", 0.3356, 0.3741, 0.6191], ["O", 0.1372, 0.1369, 0.9957], ["Si", 0.5524, 0.4253, 0.829], ["O", 0.7812, 0.0035, 0.6155], ["O", 0.9868, 0.7447, 0.6718], ["O", 0.737, 0.6786, 0.4519], ["O", 0.6812, 0.0192, 0.5027], ["Hf", 0.2002, 0.9568, 0.4987], ["O", 0.9197, 0.7087, 0.8101], ["O", 0.6842, 0.8861, 0.8313], ["Si", 0.1353, 0.4497, 0.735], ["Si", 0.4856, 0.7657, 0.6402], ["Si", 0.05, 0.459, 0.8195], ["O", 0.0315, 0.7715, 0.9047], ["O", 0.5104, 0.6236, 0.6489], ["O", 0.3668, 0.9191, 0.7577], ["Hf", 0.5281, 0.2137, 0.5942], ["Si", 0.972, 0.6727, 0.6191], ["Si", 0.2043, 0.2208, 0.5671], ["O", 0.5072, 0.8251, 0.9655], ["O", 0.9278, 0.8265, 0.9753], ["N", 0.3426, 0.2725, 0.5793], ["O", 0.7164, 0.6489, 0.8492], ["Si", 0.0892, 0.1729, 0.8242], ["Si", 0.1062, 0.7182, 0.7033], ["Si", 0.7291, 0.2373, 0.8508], ["O", 0.0999, 0.3197, 0.5476], ["O", 0.1564, 0.5796, 0.708], ["O", 0.6206, 0.1382, 0.8555], ["O", 0.6145, 0.1329, 0.9922], ["Si", 0.5554, 0.939, 0.5005], ["O", 0.1002, 0.8835, 0.81], ["O", 0.9949, 0.1382, 0.7871], ["O", 0.9965, 0.3844, 0.461], ["N", 0.4122, 0.1216, 0.7218], ["Si", 0.9822, 0.8232, 0.7893], ["O", 0.3575, 0.3012, 0.6631], ["O", 0.0626, 0.5298, 0.8626], ["Si", 0.7415, 0.8626, 0.6231], ["Si", 0.1132, 0.0869, 0.6472], ["Hf", 0.7781, 0.5876, 0.7949], ["O", 0.921, 0.0013, 0.9198], ["O", 0.1258, 0.1854, 0.6099], ["O", 0.5731, 0.7927, 0.4966], ["O", 0.2149, 0.8142, 0.6991], ["O", 0.882, 0.1716, 0.5209], ["Si", 0.7074, 0.8896, 0.7825], ["Hf", 0.2709, 0.9472, 0.8162], ["O", 0.743, 0.8422, 0.6739], ["Si", 0.6404, 0.6616, 0.4886], ["O", 0.4865, 0.4168, 0.6143], ["Si", 0.793, 0.6177, 0.5729], ["O", 0.7237, 0.2517, 0.4712], ["O", 0.2891, 0.6754, 0.8832], ["O", 0.696, 0.8213, 0.9097], ["O", 0.6313, 0.6429, 0.0026], ["Hf", 0.8585, 0.4346, 0.6843], ["O", 0.2429, 0.3396, 0.7306], ["O", 0.3138, 0.9442, 0.8748], ["O", 0.8297, 0.5853, 0.7264], ["O", 0.6429, 0.2085, 0.5477], ["O", 0.1218, 0.6069, 0.4413], ["O", 0.4649, 0.959, 0.5406], ["O", 0.1816, 0.8794, 0.5531], ["O", 0.208, 0.4495, 0.6179], ["O", 0.6988, 0.7517, 0.7624], ["O", 0.4642, 0.9835, 0.463], ["O", 0.0587, 0.1264, 0.8711], ["O", 0.6461, 0.2187, 0.6384], ["O", 0.2182, 0.1137, 0.8109], ["O", 0.723, 0.6328, 0.5288], ["O", 0.8592, 0.9092, 0.7701], ["O", 0.0981, 0.648, 0.9829], ["Hf", 0.5696, 0.4416, 0.922], ["N", 0.8337, 0.7452, 0.604], ["O", 0.8091, 0.2448, 0.7064], ["Si", 0.4725, 0.0327, 0.7591], ["O", 0.1334, 0.9334, 0.9515], ["O", 0.5428, 0.5569, 0.4721], ["O", 0.8357, 0.2059, 0.883], ["N", 0.0529, 0.0298, 0.4696], ["O", 0.1821, 0.9578, 0.6331], ["O", 0.1388, 0.5077, 0.7823], ["O", 0.481, 0.2985, 0.8146], ["Hf", 0.3303, 0.9488, 0.6907], ["O", 0.6896, 0.5356, 0.5975], ["Si", 0.6528, 0.7736, 0.8641], ["O", 0.2105, 0.1213, 0.6856], ["O", 0.2439, 0.8093, 0.4653], ["Si", 0.2061, 0.838, 0.6001], ["O", 0.8995, 0.3181, 0.6301], ["O", 0.6766, 0.4589, 0.6726], ["O", 0.9817, 0.2296, 0.9451], ["Si", 0.6135, 0.9044, 0.941], ["N", 0.7276, 0.4659, 0.9511], ["O", 0.877, 0.8727, 0.4356], ["Hf", 0.1372, 0.6214, 0.9074], ["O", 0.3948, 0.1659, 0.8807], ["O", 0.0937, 0.3193, 0.8271], ["O", 0.4468, 0.0612, 0.8086], ["O", 0.6605, 0.3679, 0.864], ["O", 0.6169, 0.9861, 0.7585], ["O", 0.5046, 0.754, 0.865], ["O", 0.4537, 0.053, 0.614], ["Si", 0.5955, 0.5068, 0.6348], ["Si", 0.3868, 0.0352, 0.9063], ["Si", 0.3108, 0.2301, 0.7041], ["Si", 0.4328, 0.6342, 0.8851], ["O", 0.2059, 0.2373, 0.4612], ["O", 0.9726, 0.5397, 0.6488], ["O", 0.0233, 0.7725, 0.7428], ["O", 0.4731, 0.8442, 0.683], ["O", 0.6164, 0.1187, 0.42], ["O", 0.2199, 0.4979, 0.9466], ["O", 0.9061, 0.4478, 0.8028], ["O", 0.389, 0.3819, 0.4399], ["O", 0.4853, 0.3176, 0.9584], ["O", 0.193, 0.1191, 0.5314], ["Si", 0.7364, 0.1613, 0.5118], ["N", 0.591, 0.837, 0.6076], ["O", 0.4809, 0.6006, 0.9321], ["N", 0.3616, 0.8181, 0.6094], ["O", 0.1135, 0.7257, 0.6101], ["O", 0.7634, 0.2445, 0.803], ["Hf", 0.814, 0.1598, 0.6485], ["Si", 0.9507, 0.1417, 0.9054], ["Hf", 0.0284, 0.4203, 0.5989], ["O", 0.528, 0.9945, 0.9134], ["Si", 0.0015, 0.8836, 0.9351], ["Hf", 0.8948, 0.2666, 0.7614], ["N", 0.9415, 0.5641, 0.5736]]}, "structure_after_r2scan": {"lattice_angstrom": [[10.88, 0.0, 0.0], [0.0, 10.88, 0.0], [0.0, 0.0, 32.213]], "sites_fractional": [["Si", 0.9827, 0.977, 0.4249], ["Si", 0.2841, 0.2829, 0.4213], ["Si", 0.0333, 0.4906, 0.4243], ["Si", 0.211, 0.7234, 0.425], ["Si", 0.5177, 0.0124, 0.4118], ["Si", 0.7199, 0.2275, 0.419], ["Si", 0.4887, 0.4895, 0.4266], ["Si", 0.7923, 0.7619, 0.4148], ["Si", 0.1424, 0.3763, 0.3766], ["Si", 0.3702, 0.1271, 0.3785], ["Si", 0.1178, 0.8686, 0.3802], ["Si", 0.3736, 0.6298, 0.3856], ["Si", 0.6252, 0.3841, 0.3813], ["Si", 0.8812, 0.1269, 0.3829], ["Si", 0.6342, 0.8648, 0.3777], ["Si", 0.8948, 0.6104, 0.3791], ["Si", 0.0041, 0.251, 0.3387], ["Si", 0.2451, 0.9972, 0.3384], ["Si", 0.0013, 0.7466, 0.3359], ["Si", 0.2583, 0.5087, 0.337], ["Si", 0.501, 0.2536, 0.3378], ["Si", 0.7546, 0.0026, 0.3379], ["Si", 0.498, 0.7466, 0.3386], ["Si", 0.7528, 0.5017, 0.3381], ["Si", 0.125, 0.125, 0.2955], ["Si", 0.375, 0.375, 0.2955], ["Si", 0.125, 0.625, 0.2955], ["Si", 0.375, 0.875, 0.2955], ["Si", 0.625, 0.125, 0.2955], ["Si", 0.875, 0.375, 0.2955], ["Si", 0.625, 0.625, 0.2955], ["Si", 0.875, 0.875, 0.2955], ["Si", 0.0, 0.0, 0.2533], ["Si", 0.25, 0.25, 0.2533], ["Si", 0.0, 0.5, 0.2533], ["Si", 0.25, 0.75, 0.2533], ["Si", 0.5, 0.0, 0.2533], ["Si", 0.75, 0.25, 0.2533], ["Si", 0.5, 0.5, 0.2533], ["Si", 0.75, 0.75, 0.2533], ["Si", 0.125, 0.375, 0.2111], ["Si", 0.375, 0.125, 0.2111], ["Si", 0.125, 0.875, 0.2111], ["Si", 0.375, 0.625, 0.2111], ["Si", 0.625, 0.375, 0.2111], ["Si", 0.875, 0.125, 0.2111], ["Si", 0.625, 0.875, 0.2111], ["Si", 0.875, 0.625, 0.2111], ["Si", 0.0, 0.25, 0.1689], ["Si", 0.25, 0.0, 0.1689], ["Si", 0.0, 0.75, 0.1689], ["Si", 0.25, 0.5, 0.1689], ["Si", 0.5, 0.25, 0.1689], ["Si", 0.75, 0.0, 0.1689], ["Si", 0.5, 0.75, 0.1689], ["Si", 0.75, 0.5, 0.1689], ["Si", 0.125, 0.125, 0.1267], ["Si", 0.375, 0.375, 0.1267], ["Si", 0.125, 0.625, 0.1267], ["Si", 0.375, 0.875, 0.1267], ["Si", 0.625, 0.125, 0.1267], ["Si", 0.875, 0.375, 0.1267], ["Si", 0.625, 0.625, 0.1267], ["Si", 0.875, 0.875, 0.1267], ["Si", 0.9991, 0.9992, 0.0828], ["Si", 0.2395, 0.2621, 0.0824], ["Si", 0.9966, 0.4983, 0.0842], ["Si", 0.253, 0.7483, 0.0842], ["Si", 0.4912, 0.0083, 0.0861], ["Si", 0.7534, 0.245, 0.0831], ["Si", 0.4926, 0.5007, 0.0835], ["Si", 0.7511, 0.7506, 0.0863], ["Si", 0.1078, 0.3781, 0.0361], ["Si", 0.3914, 0.1593, 0.0465], ["Si", 0.1335, 0.8761, 0.0426], ["Si", 0.3604, 0.6197, 0.038], ["Si", 0.6257, 0.3757, 0.0453], ["Si", 0.8661, 0.1102, 0.0368], ["Si", 0.6199, 0.8804, 0.0498], ["Si", 0.8653, 0.6164, 0.0439], ["Si", 0.0175, 0.2106, 0.9964], ["Si", 0.1925, 0.9962, 0.9833], ["Si", 0.0015, 0.7391, 0.0087], ["Si", 0.2011, 0.5305, 0.9938], ["Si", 0.5262, 0.2455, 0.9984], ["Si", 0.7021, 0.0084, 0.998], ["Si", 0.5184, 0.7361, 0.0097], ["Si", 0.7199, 0.5204, 0.9976], ["O", 0.9804, 0.0657, 0.6641], ["Hf", 0.8252, 0.7426, 0.7186], ["O", 0.6169, 0.4633, 0.7908], ["O", 0.3213, 0.0251, 0.959], ["Hf", 0.0427, 0.2274, 0.4906], ["Si", 0.4723, 0.1582, 0.8473], ["Si", 0.4693, 0.9127, 0.5848], ["N", 0.9911, 0.3677, 0.7272], ["N", 0.4557, 0.4945, 0.8605], ["Si", 0.333, 0.361, 0.6227], ["O", 0.1455, 0.1301, 0.9991], ["Si", 0.5379, 0.4113, 0.8292], ["O", 0.7761, 0.9866, 0.6218], ["O", 0.9774, 0.73, 0.6743], ["O", 0.7507, 0.6674, 0.4512], ["O", 0.682, 0.019, 0.5007], ["Hf", 0.1877, 0.9495, 0.5004], ["O", 0.9059, 0.6907, 0.8137], ["O", 0.6802, 0.8726, 0.8346], ["Si", 0.1261, 0.4346, 0.7376], ["Si", 0.4731, 0.7597, 0.6374], ["Si", 0.0405, 0.4398, 0.8218], ["O", 0.0189, 0.7629, 0.9034], ["O", 0.5038, 0.6205, 0.6498], ["O", 0.3625, 0.9023, 0.7639], ["Hf", 0.5301, 0.211, 0.5917], ["Si", 0.9672, 0.6605, 0.6211], ["Si", 0.2082, 0.2097, 0.5668], ["O", 0.4972, 0.8171, 0.9677], ["O", 0.9186, 0.8169, 0.9748], ["N", 0.3423, 0.2687, 0.5807], ["O", 0.6992, 0.6327, 0.8514], ["Si", 0.0798, 0.1525, 0.8248], ["Si", 0.094, 0.7008, 0.7068], ["Si", 0.7196, 0.2292, 0.8541], ["O", 0.0995, 0.3073, 0.5489], ["O", 0.1474, 0.5632, 0.7103], ["O", 0.6111, 0.1319, 0.8622], ["O", 0.6188, 0.1327, 0.9877], ["Si", 0.5608, 0.932, 0.4967], ["O", 0.0928, 0.8616, 0.812], ["O", 0.9881, 0.1208, 0.7865], ["O", 0.9946, 0.3872, 0.46], ["N", 0.4019, 0.1093, 0.729], ["Si", 0.9718, 0.8028, 0.7925], ["O", 0.3554, 0.2841, 0.666], ["O", 0.0521, 0.5102, 0.865], ["Si", 0.7337, 0.8454, 0.6251], ["Si", 0.1159, 0.0711, 0.6476], ["Hf", 0.7655, 0.5695, 0.7978], ["O", 0.8929, 0.9871, 0.9168], ["O", 0.133, 0.1639, 0.6091], ["O", 0.5898, 0.788, 0.4927], ["O", 0.2009, 0.7993, 0.7058], ["O", 0.8808, 0.1721, 0.5199], ["Si", 0.6997, 0.8737, 0.7857], ["Hf", 0.2633, 0.9227, 0.8226], ["O", 0.7275, 0.8103, 0.6752], ["Si", 0.6492, 0.6531, 0.4867], ["O", 0.481, 0.4098, 0.6181], ["Si", 0.7894, 0.607, 0.5733], ["O", 0.7259, 0.2523, 0.4689], ["O", 0.2733, 0.668, 0.8802], ["O", 0.6819, 0.8034, 0.9121], ["O", 0.6286, 0.6396, 0.0019], ["Hf", 0.8539, 0.4211, 0.6856], ["O", 0.2357, 0.3273, 0.7328], ["O", 0.2971, 0.9311, 0.8815], ["O", 0.8193, 0.5667, 0.7299], ["O", 0.6408, 0.2104, 0.5445], ["O", 0.1218, 0.6071, 0.4403], ["O", 0.4652, 0.9404, 0.5355], ["O", 0.1579, 0.8765, 0.5556], ["O", 0.2028, 0.4332, 0.6222], ["O", 0.6873, 0.7357, 0.7658], ["O", 0.4716, 0.9745, 0.4589], ["O", 0.0409, 0.1071, 0.8707], ["O", 0.6509, 0.2145, 0.6353], ["O", 0.2088, 0.0878, 0.8139], ["O", 0.7242, 0.62, 0.5283], ["O", 0.8506, 0.8912, 0.7725], ["O", 0.0975, 0.6461, 0.9813], ["Hf", 0.5676, 0.4447, 0.9208], ["N", 0.8303, 0.7335, 0.6046], ["O", 0.8005, 0.2304, 0.7084], ["Si", 0.4643, 0.0205, 0.766], ["O", 0.1055, 0.9445, 0.9468], ["O", 0.5485, 0.5528, 0.4694], ["O", 0.8277, 0.2071, 0.8866], ["N", 0.0498, 0.0307, 0.4695], ["O", 0.1845, 0.9391, 0.637], ["O", 0.128, 0.4926, 0.7849], ["O", 0.4684, 0.2798, 0.8188], ["Hf", 0.3134, 0.9362, 0.7006], ["O", 0.6798, 0.5302, 0.5973], ["Si", 0.6394, 0.7602, 0.8661], ["O", 0.2088, 0.1075, 0.6875], ["O", 0.2415, 0.8082, 0.4658], ["Si", 0.2006, 0.8266, 0.6002], ["O", 0.901, 0.3033, 0.6319], ["O", 0.6741, 0.4556, 0.673], ["O", 0.983, 0.2049, 0.9466], ["Si", 0.6052, 0.8932, 0.9432], ["N", 0.7239, 0.4683, 0.9498], ["O", 0.8765, 0.8716, 0.4353], ["Hf", 0.1255, 0.6121, 0.9076], ["O", 0.3807, 0.151, 0.8867], ["O", 0.0868, 0.2995, 0.827], ["O", 0.4401, 0.0425, 0.8159], ["O", 0.6509, 0.3622, 0.8642], ["O", 0.6078, 0.9715, 0.7626], ["O", 0.4899, 0.7481, 0.8629], ["O", 0.4617, 0.0471, 0.6055], ["Si", 0.5895, 0.5034, 0.636], ["Si", 0.3759, 0.0193, 0.9122], ["Si", 0.3067, 0.2174, 0.7077], ["Si", 0.4178, 0.6266, 0.8829], ["O", 0.2037, 0.2394, 0.4604], ["O", 0.9664, 0.5262, 0.6506], ["O", 0.0086, 0.7469, 0.7464], ["O", 0.4473, 0.8422, 0.679], ["O", 0.6197, 0.1179, 0.4182], ["O", 0.2172, 0.4932, 0.9455], ["O", 0.8958, 0.4289, 0.8055], ["O", 0.3907, 0.3794, 0.4388], ["O", 0.4864, 0.3192, 0.9572], ["O", 0.2085, 0.1122, 0.5297], ["Si", 0.7361, 0.1612, 0.5093], ["N", 0.5856, 0.8263, 0.6068], ["O", 0.4703, 0.5991, 0.9296], ["N", 0.3579, 0.8048, 0.6022], ["O", 0.1102, 0.7127, 0.6126], ["O", 0.7553, 0.2237, 0.8062], ["Hf", 0.811, 0.147, 0.6509], ["Si", 0.9376, 0.1273, 0.9063], ["Hf", 0.0261, 0.4064, 0.6003], ["O", 0.5186, 0.9812, 0.915], ["Si", 0.9801, 0.8746, 0.9329], ["Hf", 0.8852, 0.2517, 0.7639], ["N", 0.9373, 0.551, 0.576]]}, "definitions": "The barrier for holes is the channel's valence edge less the insulator's, and that for electrons is the insulator's conduction edge less the channel's. By our own rule, the glass's valence edge passes over one filled level for every 20 anions, which in oxides usually puts it 0.2 to 0.7 eV under the highest, and with nitrogen can put it further. Its conduction edge passes over up to as many empty levels that are spread over fewer than ten atoms.", "run_times": ["r²SCAN and HSE06 on the channel's crystal in our DFT code (8 atoms): 26 s on 16 vCPUs (Intel Xeon).", "melt, quench and vibrations of the glass with PET-MAD, 6 runs (116 atoms): 943 to 2,788 s each on 4 vCPUs (AMD EPYC, Intel Xeon).", "r²SCAN relaxation of the glass in our DFT code, 6 runs (116 atoms): 164 to 532 s each on 16 vCPUs (AMD EPYC, Intel Xeon).", "levels of the glass in our DFT code, once with HSE06 and twice with dielectric-dependent PBE0, 6 runs (116 atoms): 365 to 622 s each on 16 vCPUs (AMD EPYC, Intel Xeon).", "melt and quench of the insulator on the channel with PET-MAD, 10 runs (228 atoms): 996 to 1,320 s each on 16 vCPUs (AMD EPYC).", "r²SCAN relaxation of the stack in our DFT code, 10 runs (228 atoms): 113 to 448 s each on 16 vCPUs (Intel Xeon)."]}